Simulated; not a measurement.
{"formula": "Y2Rh3PtGa4", "space_group": "P-4m2", "property": "electric field gradients and quadrupole couplings", "method": {"name": "r²SCAN", "program": "dft", "known_error": "These runs use's own PAW data, which differ from the ground state's."}, "notes": ["The gradients are for atoms at rest. Vzz is the tensor's principal value of largest size. A coupling is the size of eQVzz/h, for the isotope's tabulated quadrupole moment Q (Stone, IAEA, INDC(NDS)-0833, 2021). A site's number counts its element's sites in the structure's order.", "Spin–orbit coupling is left out, which can move the gradients at and beside Pt. In our tests it moved some heavy elements' by next to nothing, and Bi's in Bi₂Se₃ by over half.", "We haven't compared a gradient at Pt with measurement, so the known error doesn't cover it."], "structure": {"cell": {"a": 4.175, "c": 10.212}, "sites": [["Y", "2g", 0, 0.5, 0.2453], ["Rh", "1a", 0, 0, 0], ["Rh", "2g", 0, 0.5, 0.6306], ["Pt", "1b", 0.5, 0.5, 0], ["Ga", "1c", 0.5, 0.5, 0.5], ["Ga", "1d", 0, 0, 0.5], ["Ga", "2g", 0, 0.5, 0.8677]], "relaxed_in": "r²SCAN", "starting_structure": "a calculated one from the Alexandria database"}, "values": {"sites": {"Y": {"Vzz_1e21_V_per_m2": 2.25, "asymmetry": 0.11}, "Rh1": {"Vzz_1e21_V_per_m2": 4.01, "asymmetry": 0.0}, "Rh2": {"Vzz_1e21_V_per_m2": -2.56, "asymmetry": 0.08}, "Pt": {"Vzz_1e21_V_per_m2": 17.8, "asymmetry": 0.0, "Vzz_axis": "along c"}, "Ga1": {"Vzz_1e21_V_per_m2": -1.94, "asymmetry": 0.0, "isotope": "69Ga", "quadrupole_coupling_size_MHz": 8.01, "highest_NQR_line_MHz": 4.01}, "Ga2": {"Vzz_1e21_V_per_m2": -1.92, "asymmetry": 0.0, "isotope": "69Ga", "quadrupole_coupling_size_MHz": 7.95, "highest_NQR_line_MHz": 3.98}, "Ga3": {"Vzz_1e21_V_per_m2": -4.33, "asymmetry": 0.01, "isotope": "69Ga", "quadrupole_coupling_size_MHz": 17.9, "highest_NQR_line_MHz": 8.96}}}, "ground_state": {"method": "r²SCAN", "program": "dft", "energy_above_hull_meV_per_atom": 39, "magnetic_order": "none"}, "notes_on_the_results": {"notes": ["By Löwdin's projections in the DFT code, Pt's d orbitals hold 8.97 electrons, and dxy + dx²−y² − (dxz + dyz)/2 − dz² is −0.06, with z along the axis of Vzz. These counts move charge from anions to cations, so they compare only between sites with like neighbours, and to about 0.03 electron. A positive imbalance makes Vzz more positive, but uneven p orbitals, which aren't counted, often outweigh it.", "The gradient at Pt is what is left of large parts that cancel.", "At Y, Rh1, Rh2, Ga1, Ga2 and Ga3, a coarser mesh of k-points may change the gradient by up to a quarter, or by 0.04 × 10²¹ V/m² where it is small."]}, "run_times": {"this_property": ["r²SCAN single point with electric field gradients (10 atoms, 2,250 k-points): 88 s on 4 vCPUs (Intel Xeon).", "r²SCAN single point with electric field gradients on a coarser k-mesh as a check (10 atoms, 1,024 k-points): 85 s on 4 vCPUs (Intel Xeon).", "r²SCAN single point (10 atoms, 486 k-points): 42 s on 4 vCPUs (AMD EPYC).", "Together these used 14 vCPU-minutes."]}}